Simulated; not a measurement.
{"formula": "LiMo3O4(PO4)3", "space_group": "P-1", "property": "surface energy and band edges", "of": {"face": "(0 1 0)", "termination": "2 O (out of 3 O), with O at 0.10 Å, O (out of 3 O) at 0.64 Å and 2 P at 1.51 Å beneath it as cut"}, "method": {"name": "r²SCAN+U (U = 2.7 eV on Mo) on a slab, with HSE06 for the band edges that are marked so", "program": "dft", "known_error": "Magnets with a gap are untested, and on ten faces of other crystals ionisation energies were on average 0.8 eV too low in r²SCAN and 0.4 eV off in HSE06, and up to 1.7 and 1.1 too low. No slab in those tests had a U."}, "notes": ["The slab was started in the crystal's magnetic order, and no other was tried at the face.", "The band edges are the crystal's own, and leave out the face's states in the gap.", "The moments are sizes, for each element's outermost atoms, however deep those lie. Each is within a sphere whose radius is about 0.4 of its atom's shortest bond, so a change in that bond at the face changes the value by that alone.", "The cut isn't flat, but goes round some atoms.", "The cut breaks 7.7 Mo–O (2.02 to 2.34 Å) bonds per nm², for the two new faces together.", "The slab is bare and stoichiometric. A learned potential (PET-OMat) chose its cut and starting positions, from which r²SCAN+U relaxed it, with its middle held. A reconstruction may have been missed.", "The remaining notes are on the crystal's structure and ground state.", "The gap in r²SCAN+U may be too narrow, but a U on Mo or W can also open a gap in a crystal that is really a metal.", "r²SCAN+U can choose the wrong magnetic order, or give one to a crystal that really has none.", "A U can give moments to a compound with one d electron that really has none, as it does the metal SrVO₃, and VO₂, whose ions really pair."], "caution": "Some of these results are doubtful; see the notes after them.", "structure": {"cell": {"a": 6.382, "b": 7.738, "c": 12.541, "alpha": 79.67, "beta": 77.46, "gamma": 81.34}, "sites": [["Li", "2i", 0.0844, 0.3423, 0.3224], ["Mo", "2i", 0.0923, 0.2597, 0.8376], ["Mo", "2i", 0.2949, 0.7899, 0.4702], ["Mo", "2i", 0.4627, 0.8068, 0.8463], ["P", "2i", 0.0587, 0.1539, 0.1112], ["P", "2i", 0.1901, 0.161, 0.5704], ["P", "2i", 0.446, 0.5131, 0.6871], ["O", "2i", 0.0264, 0.2453, 0.4956], ["O", "2i", 0.0682, 0.9558, 0.1107], ["O", "2i", 0.0968, 0.5671, 0.1721], ["O", "2i", 0.1133, 0.2145, 0.6845], ["O", "2i", 0.1245, 0.2512, 0.9945], ["O", "2i", 0.1661, 0.7676, 0.8328], ["O", "2i", 0.2141, 0.9593, 0.5851], ["O", "2i", 0.2168, 0.1881, 0.1816], ["O", "2i", 0.2676, 0.6005, 0.6245], ["O", "2i", 0.3034, 0.9574, 0.3656], ["O", "2i", 0.3525, 0.3893, 0.7909], ["O", "2i", 0.3628, 0.5845, 0.3843], ["O", "2i", 0.3748, 0.0293, 0.8437], ["O", "2i", 0.4003, 0.2356, 0.512], ["O", "2i", 0.4357, 0.7163, 0.9788], ["O", "2i", 0.449, 0.3457, 0.2727]], "relaxed_in": "r²SCAN+U (U = 2.7 eV on Mo)", "starting_structure": "a measured one from the Crystallography Open Database", "slab": {"atoms": 138, "thickness_A": 22.7, "surface_cell": {"a": 6.38, "b": 12.54, "gamma": 102.5}}}, "values": {"surface_energy_J_per_m2": 0.92, "ionisation_energy_eV": 8.96, "electron_affinity_eV": 7.22, "ionisation_energy_hse06_eV": 9.17, "electron_affinity_hse06_eV": 7.1, "gap_at_face_eV": 1.26, "filled_surface_states_above_valence_top_eV": 0.48, "tensile_surface_stress_averaged_over_directions_N_per_m": 1.0, "outer_atoms_move_out_from_slab_middle_A": {"O": {"least": -0.1, "greatest": 0.14}}, "moment_within_spheres_of_topmost_atoms_μB": {"Mo": 0.01}, "their_moment_within_spheres_in_the_crystal_μB": {"Mo": 0.0}}, "ground_state": {"method": "r²SCAN+U", "program": "dft", "energy_above_hull_meV_per_atom": 15, "magnetic_order": "ferrimagnetic"}, "notes_on_the_results": {"notes": ["Relaxing moves O atoms by up to 1.1 Å, so the values are of a face that has rearranged, and may no longer end as it was cut.", "In HSE06 the crystal and the slab may have their open shells in different states, so its band edges are less sure.", "In the slab's middle, the orbitals that have a U started from the crystal's own filling. Near its faces they went on from a thinner slab's, which had started from that too. The free atoms were slightly shaken. Some or all of the outer Mo ions ended in another filling than the crystal's. The outer ions' other fillings weren't searched, and one may lie lower.", "Another cut of this face, which the learned potential puts about as low or lower, wasn't calculated to the end or failed a check.", "The remaining notes are on the crystal's structure and ground state.", "Its opposed Mo moments are equal, as in an antiferromagnet, and it counts as ferrimagnetic only because no symmetry relates their sites."]}, "run_times": {"this_property": ["The learned potential PET-OMat, first guess at the structure, which DFT may not use (46 atoms): 23 s on 4 vCPUs (AMD EPYC).", "The learned potential PET-OMat, screening and relaxations of candidate slabs, 4 runs: from 5.2 min (at most 96 atoms, 1 face) to 16 min (at most 96 atoms, 7 faces) on 16 vCPUs, summing to 43 min.", "r²SCAN+U relaxation in a fixed cell, 10 runs (spin-polarised): from 2.0 min (46 atoms, 9 k-points, cell with vacuum, 9 steps) to 16 min (138 atoms, 6 k-points, cell with vacuum, 15 steps) on 16 vCPUs, summing to 56 min.", "r²SCAN+U single point, 14 runs (spin-polarised): from 22 s (46 atoms, 32 k-points) to 9.8 min (138 atoms, 8 k-points, cell with vacuum) on 16 vCPUs, summing to 48 min.", "r²SCAN+U single point (138 atoms, 45 k-points, spin-polarised, cell with vacuum): 28 min on 32 vCPUs (Intel Xeon).", "r²SCAN+U single point with band energies, 4 runs (spin-polarised): from 21 s (46 atoms, 18 k-points, bands at 1 k-point) to 19 min (138 atoms, 15 k-points, bands at 17 k-points, cell with vacuum) on 16 vCPUs (Intel Xeon), summing to 33 min.", "HSE06 single point with band energies, 2 runs (46 atoms, 18 k-points, bands at 4 k-points, spin-polarised): 2.0 to 2.2 min each on 32 vCPUs (Intel Xeon).", "PBEsol+U single point, 2 runs (46 atoms, 6 k-points, spin-polarised): 21 s each on 4 vCPUs (AMD EPYC).", "PBEsol+U search for the lowest filling of the orbitals (46 atoms, 6 k-points, spin-polarised, light settings): 99 s on 4 vCPUs (AMD EPYC).", "HSE06 single point (46 atoms, 4 k-points, spin-polarised, cell with vacuum): 26 min on 16 vCPUs (Intel Xeon).", "HSE06 single point (92 atoms, 2 k-points, spin-polarised, cell with vacuum): 18 min on 32 vCPUs (Intel Xeon).", "Together these used 82 vCPU-hours.", "These runs were for 4 cuts of its faces together."]}}